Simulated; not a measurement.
{"formula": "Pd2TiSn", "space_group": "Fm-3m", "property": "relaxed structure and ground state", "method": {"name": "LAK", "program": "VASP 6.6.1", "in_general": "The crystal is relaxed with density functional theory in VASP, a plane-wave PAW code, using LAK, a meta-GGA functional, with spin. DFT starts from a learned potential's guess (PET-MAD or PET-OMat) where that lies near the starting structure, and from the starting structure too where the guess goes far. A few collinear magnetic orders are tried wherever a moment survives, and the relaxation keeps the starting symmetry unless such an order lowers it. All this is at 0 K, for perfectly ordered crystals, without zero-point energy, spin–orbit coupling, a Hubbard U or long-range dispersion forces. VASP gives the energies, forces and stresses, and our own optimiser moves the atoms and the cell, with the stress corrected for the finite cutoff."}, "structure": {"cell": {"a": 6.531}, "sites": [["Pd", "8c", 0.25, 0.25, 0.25], ["Ti", "4a", 0, 0, 0], ["Sn", "4b", 0.5, 0.5, 0.5]], "relaxed_in": "LAK", "starting_structure": "a calculated one from the Materials Cloud three-dimensional crystals database, as copied in the data set Massive Atomic Diversity", "before_relaxation": {"space_group": "Fm-3m", "cell": {"a": 6.374}, "sites": [["Pd", "8c", 0.25, 0.25, 0.25], ["Ti", "4a", 0, 0, 0], ["Sn", "4b", 0.5, 0.5, 0.5]]}}, "values": {"volume_Å3_per_atom": 17.41, "density_g_per_cm3": 9.05, "formation_energy_eV_per_atom": -0.444, "band_gap_eV": 0.0, "magnetic_order": "none"}, "notes_on_the_results": {"notes": ["Relaxed Pd₂TiSn: space group Fm-3m, 4 atoms in the primitive cell, 17.41 Å³ per atom, 9.05 g/cm³", "Neighbours: Pd has 4 Sn at 2.83 Å, 4 Ti at 2.83 Å and 6 Pd at 3.27 Å. Ti has 8 Pd at 2.83 Å and 6 Sn at 3.27 Å. Sn has 8 Pd at 2.83 Å and 6 Ti at 3.27 Å.", "Formation energy: −0.444 eV per atom, from fcc Pd (space group Fm-3m, ferromagnetic in LAK, unlike the real metal), ω-Ti (space group P6/mmm, ferrimagnetic in LAK, unlike the real metal; LAK puts this form 16 meV per atom lower than hcp Ti) and grey Sn (space group Fd-3m).", "Magnetism: no moments. No lower state came from starting with parallel spins.", "Band gap (LAK): none, so it is a metal. The density of states at the Fermi level, averaged over about 0.1 eV, is 0.58 per eV per atom."]}, "run_times": {"this_calculation": ["VASP, LAK single point, 3 runs (4 atoms, light settings): from 38 s (4×4×4 k-mesh, spin-polarised) to 75 s (7×7×7 k-mesh, spin-polarised) on 4 vCPUs (AMD EPYC), summing to 2.7 min.", "The learned potential PET-OMat, finite-difference Hessian to precondition DFT's relaxation, 2 runs (4 atoms): 7 to 12 s each on 4 vCPUs.", "VASP, LAK relaxation (4 atoms, 7×7×7 k-mesh, 4 steps): 2.6 min on 4 vCPUs (AMD EPYC).", "VASP, LAK relaxation (4 atoms, 12×12×12 k-mesh, 3 steps): 3.0 min on 16 vCPUs (AMD EPYC).", "VASP, LAK single point with band energies (4 atoms, 9×9×9 k-mesh, bands at 72 k-points): 2.5 min on 4 vCPUs (AMD EPYC).", "Together these used 80 vCPU-minutes."]}}